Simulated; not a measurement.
{"material": "amorphous SiO₂/largely crystalline HfO₂ with an oxide layer of 50% In and 50% La, at 10.9×10¹⁴ cations/cm²", "family": "thinner and thicker dipole layers between amorphous silica and largely crystalline hafnia", "design": {"dopant": "In", "codopant": "La", "share": 50, "cations": 12}, "added_cations_1e14_per_cm2": {"In": 5.44, "La": 5.44}, "method": "Learned potentials made this structure. NEP89 quenched the two films, and PET-MAD relaxed them, and then, with every mass set to 25 u, melted the middle of the stack at 5000 K, held it at 3200 K for 4.5 ps, cooled it to 1400 K in 9 ps and then to 100 K, and relaxed it. r²SCAN at 500 eV (PAW, Γ point, dipole correction) then relaxed it for up to 12 steps, towards 0.12 eV/Å. Atoms tagged 0 stayed where the potentials put them, and those tagged 2 moved as one body. The undoped stacks' and crystalline oxides' values were calculated beforehand in the DFT code, with the same PAW files. A threshold shift is the vacuum step of a blank, which is the same stack with a layer of HfO₂, less this stack's. The blank's layer has as many cations as this one. What HSE06 adds to the blank is taken from a blank with eight. No cell was tested for whether bonds still join the silica to the hafnia.", "check_against_measurements": "At this dose the method failed its check. With La, Al and Y, mean shifts from the blank were 0.37 V off, where predicting no shift gives 0.29, though the three came out in the measured order. From the stack with no layer, which wasn't the check's zero, they were 0.20 V off. The measured values were interpolated or scaled from other doses, and the other elements and quantities are unchecked at this one. No measured shift was compared for In. Measured with La alone, in other stacks: −55 mV for each 10¹⁴/cm² (Suarez-Segovia et al., IEEE Electron Device Letters), and −0.35 V from a cap of unknown dose (Sato et al., VLSI Symposium 2008).", "limits": "There is no silicon channel, gate metal or fixed charge, and the layer was put at the interface by hand. The potentials have no explicit long-range electrostatics. PET-MAD's energies favour large dipoles more than r²SCAN's do, so it probably exaggerates differences between layers. The slab's free faces can set its gap. The melt's height is fixed by an assumed volume for each oxide, which the added thickness mostly repeats.", "note": "This is one small glass. Its step scatters from glass to glass by 0.6 to 1.2 V, depending on the layer, so only the mean of many is a prediction. A state's shares are as the DFT code divides it among the atoms, and another division would give other shares.", "zero_of_the_shifts": "The blank only adds HfO₂ to HfO₂, which should shift nothing, yet its vacuum step lies 0.41 ± 0.05 V from that of the stack with no layer, for an unknown cause. So the zero of these shifts is unsure by about that much, and those from the blank were mostly more negative than the measured ones.", "threshold_shift_of_all_cells_V": {"mean": -0.712, "standard_error": 0.066, "cells": 126, "mean_from_the_stack_with_no_layer": -0.309}, "r2SCAN": {"vacuum_step_hafnia_less_silica_eV": 1.897, "slab_gap_eV": 1.749, "highest_filled_state_shares": {"O": 0.95, "Si": 0.0, "Hf": 0.05, "In": 0.0, "La": 0.0}, "lowest_empty_state_shares": {"O": 0.56, "Si": 0.1, "Hf": 0.02, "In": 0.23, "La": 0.09}, "threshold_shift_V": -4.175, "largest_force_left_eV_per_angstrom": 0.553, "dopants": {"In": {"effective_coordination_number": 4.82, "oxygen_bond_angstrom": 2.144, "share_of_its_oxygens_on_Si": 0.54, "share_of_its_oxygens_on_Hf": 0.54}, "La": {"effective_coordination_number": 5.21, "oxygen_bond_angstrom": 2.432, "share_of_its_oxygens_on_Si": 0.25, "share_of_its_oxygens_on_Hf": 0.75}}, "Si_O_Si_bridges": 38, "oxygens_on_one_Si": 20, "O_O_bonds": 0}, "structure_from_the_learned_potentials": {"cell_angstrom": [10.5, 10.5, 31.0], "elements": "O O O Si O O Si O O Si Si Si O O Si Si O Si O Si O Si Si Si O O Si O Si O O O Si Si O O Si O O Si O O Si O O O O O O O O O O Si O Si Si O O Si O O O O O O O O Si O O O O Hf Hf O O O O O O O O Hf Hf O O Hf O O O Hf O O O O Hf Hf O O O O Hf O Hf O O O Hf O Hf Hf O O O O O Hf Hf Hf O O O Hf Hf O O Hf O Hf O O O Hf O Hf O O O O Hf O Hf O In La O O O O La O O O O O O In O La O In O In O In La La La O O In O O", "tags": "011011110011110001000010000011011101011110111101000011001110011110001010212112212221211212111111112222111222212212111221122122111222221121122211111111111111111111111111111111", "positions_angstrom": [[9.99, 1.163, 5.488], [5.556, 0.739, 12.882], [6.366, 1.848, 10.35], [6.334, 0.602, 7.277], [10.435, 8.539, 9.442], [9.11, 4.427, 15.174], [0.199, 4.052, 14.961], [1.028, 0.473, 9.561], [8.33, 4.993, 7.98], [7.31, 4.896, 9.244], [10.45, 1.684, 9.4], [4.122, 8.493, 9.932], [8.04, 5.31, 12.918], [9.546, 0.691, 12.618], [10.016, 8.405, 7.868], [2.273, 7.023, 7.098], [2.165, 5.665, 6.2], [7.788, 4.283, 14.241], [5.89, 4.426, 8.564], [10.462, 2.546, 6.277], [2.137, 4.033, 8.269], [7.879, 7.685, 6.054], [9.397, 8.619, 18.328], [8.198, 4.75, 6.363], [9.816, 9.944, 7.367], [5.176, 10.099, 6.725], [4.969, 8.501, 6.947], [7.59, 0.715, 6.259], [4.174, 5.712, 11.53], [7.154, 6.241, 10.194], [8.616, 7.689, 7.492], [7.758, 2.778, 13.53], [7.174, 5.304, 11.579], [1.082, 9.446, 10.193], [2.608, 6.528, 8.623], [5.622, 5.164, 11.979], [9.007, 10.452, 6.042], [7.78, 4.037, 10.609], [3.715, 4.733, 10.238], [7.43, 0.683, 10.047], [1.668, 1.244, 12.817], [3.49, 7.952, 6.503], [4.912, 8.795, 14.366], [0.193, 3.753, 13.298], [8.926, 1.255, 9.839], [7.306, 10.066, 11.22], [8.546, 9.016, 5.291], [0.661, 2.682, 15.739], [6.987, 0.029, 8.642], [0.841, 7.789, 7.147], [8.214, 6.169, 5.52], [1.482, 3.083, 5.916], [4.208, 7.21, 10.918], [5.875, 9.891, 11.978], [6.249, 7.796, 6.209], [5.566, 3.624, 7.165], [2.302, 5.179, 9.444], [4.548, 7.342, 14.973], [0.276, 2.751, 10.586], [2.477, 4.132, 6.684], [10.492, 2.224, 7.859], [3.132, 5.431, 12.743], [4.745, 9.82, 10.742], [2.581, 8.96, 9.723], [6.549, 4.861, 17.874], [5.664, 2.043, 7.478], [4.088, 3.887, 6.537], [4.992, 8.235, 8.536], [0.497, 0.095, 12.977], [6.736, 4.058, 6.116], [1.231, 5.222, 10.591], [9.41, 3.754, 5.933], [3.543, 0.422, 23.696], [1.321, 0.262, 21.46], [2.131, 5.679, 24.18], [10.095, 4.566, 18.034], [2.166, 8.919, 22.038], [8.752, 2.181, 25.66], [8.753, 9.176, 25.661], [3.656, 4.617, 16.441], [1.016, 0.43, 23.895], [6.267, 3.931, 23.896], [0.694, 9.18, 25.707], [10.462, 0.627, 16.221], [10.047, 0.429, 25.288], [8.235, 3.794, 19.834], [1.513, 7.72, 19.861], [2.132, 9.179, 24.181], [10.259, 1.084, 20.451], [8.752, 5.681, 25.663], [3.12, 7.929, 17.558], [8.976, 4.242, 21.652], [4.645, 2.689, 20.874], [2.62, 0.168, 19.919], [7.377, 5.571, 22.048], [6.932, 6.882, 19.564], [8.612, 0.337, 21.436], [10.192, 2.884, 19.084], [8.795, 7.424, 23.703], [3.502, 9.177, 25.654], [8.795, 0.425, 23.704], [0.693, 2.18, 25.708], [2.74, 2.558, 17.033], [9.456, 8.748, 19.933], [3.281, 7.222, 21.164], [6.268, 0.432, 23.895], [3.542, 3.926, 23.697], [1.014, 3.929, 23.892], [4.795, 7.429, 25.282], [9.642, 6.086, 20.922], [7.383, 9.18, 24.188], [2.13, 2.18, 24.18], [0.197, 3.626, 20.931], [5.941, 2.18, 25.709], [2.058, 1.931, 22.134], [7.43, 0.74, 19.792], [3.329, 5.718, 19.67], [4.794, 0.428, 25.281], [10.047, 3.929, 25.286], [3.519, 1.134, 13.61], [4.876, 8.47, 20.498], [1.017, 7.429, 23.894], [6.268, 7.431, 23.897], [6.482, 7.42, 21.41], [4.795, 3.929, 25.281], [5.942, 5.679, 25.709], [7.949, 2.198, 22.07], [7.423, 0.575, 17.781], [10.204, 9.562, 22.081], [7.382, 2.18, 24.187], [3.5, 2.178, 25.651], [3.502, 5.681, 25.652], [0.695, 5.678, 25.707], [10.047, 7.428, 25.286], [4.438, 2.682, 17.996], [0.168, 7.708, 21.386], [3.544, 7.425, 23.696], [5.528, 10.301, 18.247], [1.909, 5.983, 22.047], [8.792, 3.928, 23.704], [7.382, 5.68, 24.189], [5.942, 9.182, 25.708], [5.578, 3.726, 16.655], [1.684, 3.224, 18.639], [9.264, 2.616, 12.09], [1.562, 6.02, 18.092], [3.574, 2.615, 12.019], [7.933, 9.108, 17.791], [8.55, 0.338, 15.733], [0.075, 9.517, 17.576], [5.468, 8.122, 17.854], [1.952, 0.731, 17.043], [5.885, 9.624, 15.358], [0.56, 10.178, 14.523], [7.262, 9.256, 22.002], [0.887, 9.463, 11.793], [3.604, 9.68, 13.953], [3.228, 5.795, 14.833], [5.783, 8.6, 12.924], [4.271, 2.13, 10.064], [1.217, 5.278, 15.283], [1.765, 3.731, 12.004], [3.748, 2.192, 15.179], [6.956, 0.912, 14.634], [9.356, 1.528, 17.835], [8.46, 5.661, 18.684], [5.8, 4.397, 20.215], [5.021, 0.482, 20.481], [2.544, 3.863, 21.08], [4.927, 6.15, 21.667], [6.604, 1.982, 16.425], [2.104, 9.515, 18.309], [6.398, 4.537, 14.948], [9.722, 7.108, 17.868]]}, "structure_after_r2SCAN": {"cell_angstrom": [10.5, 10.5, 31.0], "elements": "O O O Si O O Si O O Si Si Si O O Si Si O Si O Si O Si Si Si O O Si O Si O O O Si Si O O Si O O Si O O Si O O O O O O O O O O Si O Si Si O O Si O O O O O O O O Si O O O O Hf Hf O O O O O O O O Hf Hf O O Hf O O O Hf O O O O Hf Hf O O O O Hf O Hf O O O Hf O Hf Hf O O O O O Hf Hf Hf O O O Hf Hf O O Hf O Hf O O O Hf O Hf O O O O Hf O Hf O In La O O O O La O O O O O O In O La O In O In O In La La La O O In O O", "tags": "011011110011110001000010000011011101011110111101000011001110011110001010212112212221211212111111112222111222212212111221122122111222221121122211111111111111111111111111111111", "positions_angstrom": [[9.99, 1.163, 5.488], [5.423, 0.795, 12.547], [7.11, 1.791, 10.563], [6.334, 0.602, 7.277], [10.444, 8.539, 9.418], [8.775, 4.36, 15.039], [-0.121, 4.07, 14.844], [1.247, 0.475, 9.446], [8.33, 4.993, 7.98], [7.31, 4.896, 9.244], [10.543, 1.563, 9.353], [4.106, 8.469, 9.91], [7.81, 5.568, 12.913], [9.381, 0.708, 12.391], [10.016, 8.405, 7.868], [2.273, 7.023, 7.098], [2.165, 5.665, 6.2], [7.476, 4.391, 14.1], [5.89, 4.426, 8.564], [10.462, 2.546, 6.277], [2.137, 4.033, 8.269], [7.879, 7.685, 6.054], [8.91, 8.476, 17.9], [8.198, 4.75, 6.363], [9.816, 9.944, 7.367], [5.176, 10.099, 6.725], [4.969, 8.501, 6.947], [7.59, 0.715, 6.259], [4.025, 5.761, 11.591], [7.065, 6.304, 10.106], [8.616, 7.689, 7.492], [7.415, 2.964, 13.231], [7.043, 5.471, 11.541], [1.119, 9.471, 10.112], [2.608, 6.528, 8.623], [5.498, 5.064, 11.824], [9.007, 10.452, 6.042], [7.719, 4.16, 10.65], [3.625, 4.781, 10.282], [7.727, 0.401, 10.05], [1.461, 1.326, 12.749], [3.49, 7.952, 6.503], [4.797, 8.892, 14.279], [-0.081, 3.81, 13.168], [9.242, 0.634, 9.624], [7.306, 9.767, 11.134], [8.546, 9.016, 5.291], [0.381, 2.672, 15.551], [6.987, 0.029, 8.642], [0.841, 7.789, 7.147], [8.214, 6.169, 5.52], [1.482, 3.083, 5.916], [4.225, 7.221, 10.931], [5.845, 9.825, 11.859], [6.249, 7.796, 6.209], [5.566, 3.624, 7.165], [2.251, 5.166, 9.438], [4.491, 7.487, 15.008], [0.099, 2.697, 10.498], [2.477, 4.132, 6.684], [10.492, 2.224, 7.859], [2.995, 5.558, 12.794], [4.75, 9.785, 10.635], [2.565, 8.862, 9.686], [5.979, 4.957, 17.555], [5.664, 2.043, 7.478], [4.088, 3.887, 6.537], [4.992, 8.235, 8.536], [0.318, 0.121, 12.83], [6.736, 4.058, 6.116], [1.125, 5.191, 10.532], [9.41, 3.754, 5.933], [3.006, 0.291, 23.301], [0.8, 0.09, 21.036], [1.593, 5.547, 23.786], [9.558, 4.38, 17.691], [1.637, 8.756, 21.633], [8.214, 2.049, 25.265], [8.216, 9.045, 25.267], [3.201, 4.562, 16.172], [0.478, 0.298, 23.5], [5.729, 3.799, 23.501], [0.156, 9.048, 25.312], [10.075, 0.556, 15.963], [9.51, 0.297, 24.893], [7.695, 3.621, 19.439], [1.068, 7.613, 19.419], [1.594, 9.047, 23.786], [9.722, 0.926, 20.079], [8.215, 5.549, 25.268], [2.439, 7.539, 16.855], [8.411, 4.059, 21.279], [4.114, 2.522, 20.565], [2.114, -0.07, 19.503], [6.89, 5.447, 21.647], [6.495, 6.839, 19.27], [8.094, 0.196, 21.09], [9.643, 2.7, 18.752], [8.257, 7.292, 23.308], [2.964, 9.045, 25.259], [8.258, 0.293, 23.31], [0.155, 2.048, 25.314], [2.342, 2.418, 16.84], [8.993, 8.598, 19.5], [2.79, 7.064, 20.842], [5.73, 0.3, 23.5], [3.004, 3.795, 23.303], [0.476, 3.797, 23.498], [4.257, 7.297, 24.888], [9.152, 5.939, 20.435], [6.846, 9.049, 23.793], [1.592, 2.049, 23.785], [-0.356, 3.466, 20.578], [5.403, 2.048, 25.314], [1.54, 1.744, 21.718], [6.86, 0.604, 19.453], [2.893, 5.573, 19.341], [4.257, 0.297, 24.886], [9.51, 3.797, 24.892], [3.283, 1.078, 13.502], [4.366, 8.289, 20.123], [0.479, 7.297, 23.5], [5.731, 7.299, 23.502], [5.967, 7.277, 21.125], [4.257, 3.797, 24.887], [5.404, 5.547, 25.315], [7.44, 2.078, 21.673], [6.805, 0.433, 17.487], [9.677, 9.4, 21.69], [6.844, 2.049, 23.792], [2.962, 2.046, 25.256], [2.964, 5.549, 25.257], [0.157, 5.546, 25.312], [9.51, 7.297, 24.892], [4.064, 2.656, 17.771], [-0.336, 7.566, 20.965], [3.006, 7.293, 23.301], [4.979, 10.09, 17.941], [1.328, 5.88, 21.628], [8.255, 3.796, 23.31], [6.845, 5.548, 23.794], [5.404, 9.05, 25.314], [5.091, 3.726, 16.354], [1.183, 3.058, 18.363], [9.047, 2.636, 11.955], [0.96, 5.744, 17.857], [3.461, 2.722, 12.151], [7.457, 9.021, 17.361], [8.356, 0.366, 15.108], [-0.383, 9.36, 17.176], [5.092, 7.867, 17.691], [1.623, 0.573, 16.744], [5.617, 9.964, 15.149], [0.382, 10.102, 14.324], [6.714, 9.144, 21.606], [0.829, 9.523, 11.678], [3.458, 9.611, 13.686], [2.77, 6.267, 15.11], [5.736, 8.623, 12.903], [5.007, 2.571, 10.652], [0.791, 5.355, 15.194], [1.628, 3.794, 12.048], [3.536, 2.115, 15.058], [6.713, 1.15, 14.378], [8.855, 1.32, 17.498], [7.978, 5.549, 18.407], [5.229, 4.244, 19.847], [4.461, 0.326, 20.244], [1.995, 3.718, 20.788], [4.421, 6.002, 21.364], [6.276, 2.038, 16.207], [1.637, 9.229, 17.884], [6.044, 4.577, 14.724], [9.164, 6.961, 17.419]]}, "run_times": ["melt and quench of 2 cells with the learned potential PET-MAD, 64 runs (174 atoms): 2,218 to 4,965 s each on 4 vCPUs (AMD EPYC, Intel Xeon).", "r²SCAN relaxation, 128 runs (174 atoms): 149 to 1,180 s each on 16 vCPUs (AMD EPYC, Intel Xeon).", "HSE06 single point, 4 runs (174 atoms): 470 to 795 s each on 16 vCPUs (AMD EPYC, Intel Xeon)."]}